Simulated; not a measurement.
{"formula": "Ba2ZnWO6", "space_group": "Fm-3m", "property": "relaxed structure and ground state", "method": {"name": "PBEsol", "program": "VASP 6.6.1", "in_general": "The crystal is relaxed with density functional theory in VASP, a plane-wave PAW code, using PBEsol, a GGA functional, with spin. DFT starts from a learned potential's guess (PET-MAD or PET-OMat) where that lies near the starting structure, and from the starting structure too where the guess goes far. A few collinear magnetic orders are tried wherever a moment survives, and the relaxation keeps the starting symmetry unless such an order lowers it. All this is at 0 K, for perfectly ordered crystals, without zero-point energy, spin–orbit coupling, a Hubbard U or long-range dispersion forces. VASP gives the energies, forces and stresses, and our own optimiser moves the atoms and the cell, with the stress corrected for the finite cutoff."}, "structure": {"cell": {"a": 8.083}, "sites": [["Ba", "8c", 0.25, 0.25, 0.25], ["Zn", "4a", 0, 0, 0], ["W", "4b", 0.5, 0.5, 0.5], ["O", "24e", 0.2617, 0, 0]], "relaxed_in": "PBEsol", "starting_structure": "a calculated one from the Materials Project", "before_relaxation": {"space_group": "Fm-3m", "cell": {"a": 8.261}, "sites": [["Ba", "8c", 0.25, 0.25, 0.25], ["Zn", "4a", 0, 0, 0], ["W", "4b", 0.5, 0.5, 0.5], ["O", "24e", 0.2623, 0, 0]]}}, "values": {"volume_Å3_per_atom": 13.2, "density_g_per_cm3": 7.8, "formation_energy_eV_per_atom": -2.547, "band_gap_eV": 2.98, "least_direct_gap_eV": 3.15, "magnetic_order": "none"}, "notes_on_the_results": {"notes": ["Relaxed Ba₂ZnWO₆: space group Fm-3m, 10 atoms in the primitive cell, 13.20 Å³ per atom, 7.80 g/cm³", "Neighbours: Ba has 12 O at 2.86 Å [BaO₁₂ cuboctahedron]. Zn has 6 O at 2.12 Å [ZnO₆ octahedron]. W has 6 O at 1.93 Å [WO₆ octahedron]. O has 1 W at 1.93 Å, 1 Zn at 2.12 Å (W–O–Zn 180°) and 4 Ba at 2.86 Å. The shortest Ba–Zn distance is 3.50 Å and Ba–W 3.50 Å.", "Formation energy: −2.547 eV per atom, from bcc Ba (space group Im-3m), hcp Zn (space group P6_3/mmc), bcc W (space group Im-3m) and O₂ molecules.", "Magnetism: no moments survive from a start with parallel spins.", "Band gap (PBEsol): 2.98 eV, indirect, from a point near k = (0.45, 0.45, 0.04) to X. The least direct gap is 3.15 eV, at X. Here k is in the reciprocal axes of the conventional cell."]}, "run_times": {"this_calculation": ["VASP, PBEsol single point, 2 runs (10 atoms): 24 s (4×4×4 k-mesh, spin-polarised, light settings) and 28 s (6×6×6 k-mesh) on 16 vCPUs (AMD EPYC).", "The learned potential PET-OMat, finite-difference Hessian to precondition DFT's relaxation (10 atoms): 9 s on 4 vCPUs (AMD EPYC).", "VASP, PBEsol relaxation (10 atoms, 4×4×4 k-mesh, 3 steps): 32 s on 16 vCPUs (Intel Xeon).", "VASP, PBEsol single point with band energies (10 atoms, 4×4×4 k-mesh, bands at 71 k-points): 81 s on 16 vCPUs (AMD EPYC).", "Together these used 45 vCPU-minutes."]}}